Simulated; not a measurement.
{"formula": "Y2ZrAg", "space_group": "P4/mmm", "property": "optical response and colour of a metal", "method": {"name": "r²SCAN", "program": "dft", "known_error": "In our tests on 21 metals, its reflectance near 633 nm missed the measured one by 4 percentage points in the median, but by 19 to 28 in copper, TiN and AuAl₂, and in an earlier test by 38 in VN."}, "notes": ["The spectrum is that of independent particles, without local fields or spin–orbit coupling. The free electrons' damping isn't calculated, but taken as 0.1 eV. The transitions between bands are smeared by 0.1 eV, and their lifetimes, which would smooth peaks and dips, are left out.", "A reflectance is a flat surface's at normal incidence, and the colour is that of its mirror reflection in daylight. They and ε are means over polarisations. The film is free-standing and has that mean ε, and the sunlight is AM1.5G. The sphere is far smaller than the wavelength, and a value for a range is a mean over photon energy.", "r²SCAN puts the filled d bands of Ag too high, so any transitions from them begin too low, in a true metal by some tenths of an eV. These are the figures of the magnetic order that is given, and can change much with that order. The plasma energy and colour can be far off if the moments are false.", "The lowest plasmon is taken as the first energy at which ε₁ rises through zero with an ε₂ under 2, or under 5 if that zero is sharp. The strongest peak of energy loss can lie far higher. Over 8 eV ε₁ often grazes zero, so the plasmon can be many eV wide, and another zero could have counted. Its energy hasn't been tested against measurement."], "caution": "The crystal's structure or ground state is in some doubt; see the notes after the results.", "values": {"unscreened_plasma_energy_of_free_electrons_eV": 3.38, "least_unscreened_plasma_energy_over_polarisations_eV": 3.27, "polarisation_of_plasmon_and_onset": "none, as they are those of the mean ε", "lowest_plasmon_eV": 12.42, "interband_onset_eV": null, "reflectance_percent": {"450 nm": 54, "550 nm": 57, "633 nm": 60, "650 nm": 60}, "permittivity_at_633_nm": {"ε1": -6.5, "ε2": 19}, "interband_ε2": {"0.5 eV": 53, "0.75 eV": 40, "1 eV": 42, "1.25 eV": 34, "1.5 eV": 27, "2 eV": 18, "3 eV": 9.7, "5 eV": 4.5}, "plasmonic_quality_−ε1/ε2_at_633_nm": 0.34, "colour_CIELAB": {"L*": 80, "a*": 2, "b*": 4, "C*": 4}, "sunlight_absorbed_by_an_opaque_piece_percent": 39, "daylight_through_a_10_nm_film_percent": 28, "width_of_hyperbolic_range_eV": 0.0, "absorption_of_a_small_sphere_in_water_um2_per_um3": {"400 to 700 nm": 20, "700 to 1350 nm": 4.8}, "mean_interband_ε2_from_800_to_2500_nm": 38}, "structure": {"cell": {"a": 3.455, "c": 8.599}, "sites": [["Y", "2g", 0, 0, 0.2687], ["Zr", "1c", 0.5, 0.5, 0], ["Ag", "1d", 0.5, 0.5, 0.5]], "relaxed_in": "r²SCAN", "starting_structure": "a calculated one from the Alexandria database"}, "ground_state": {"method": "r²SCAN", "program": "dft", "energy_above_hull_meV_per_atom": 82, "magnetic_order": "antiferromagnetic"}, "notes_on_the_results": {"notes": ["The free electrons' plasma energy is 3.38 eV (3.4 across c and 3.3 along c). The mean ε₁ first rises through zero at 0.74 eV, but with an ε₂ of 43 that is too damped to count as a plasmon. The lowest zero that is sharp, or has little loss, is the plasmon at 12.42 eV.", "Up to 8 eV, the mean ε₂ of the transitions between bands has a local peak of 4.1 at 7.4 eV. It is already over 1 at 0.3 eV, the lowest energy that is looked at, so no onset is given. A clear window, in which it stays under 1 just above the plasmon, is looked for only where the plasmon lies under 5 eV.", "At 633 nm, depending on the polarisation, it reflects 59% across c and 62% along c, a contrast of 3 points.", "The absorption of a small sphere of it in water has no strong, clear peak between 0.5 and 5 eV, but rises to 98 μm² per μm³ by 5 eV. The sphere's plasmon needs ε₁ near −3.5 and a small ε₂.", "From 0.54 eV to 1.04 eV, ε₁ is negative for one polarisation and positive for another, and that is the widest of several such stretches. But to count as hyperbolic it has to be larger in size than ε₂ in both, and no such range is 0.05 eV wide. Within that stretch it comes nearest at 0.70 eV, where ε is −8.6 + 42i across c and 9.1 + 47i along c.", "The remaining notes are on the crystal's structure and ground state.", "DFT often gives a metal weak moments that the real one lacks, so this one's may not be real."]}, "run_times": {"this_property": ["r²SCAN single point with independent-particle optics (8 atoms, 1,000 k-points, 141 bands, k·p interpolation between the k-points, spin-polarised): 86 s on 16 vCPUs (AMD EPYC)."]}}